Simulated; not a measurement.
{"formula": "ScZr2Cu3", "space_group": "Cmmm", "property": "orbital make-up of the electronic states", "method": {"name": "r²SCAN, with Löwdin's projections of the states", "program": "our DFT code", "known_error": "In our tests on 61 crystals, our DFT code and VASP agreed within 0.05 eV on a centre and 1 point on a share nine times in ten, but another choice of orbitals often changes a share by 10 to 60% of itself, and typically moves a centre by 0.1 eV, or by 0.3 for an early metal's d and 0.7 for a metal's p."}, "notes": ["Our DFT code projects the states on free atoms' orbitals, made orthogonal by Löwdin's method, and our own script averages over energy, so counts and shares are approximate.", "A shell's centre is the mean energy of the middle 80% of its filled states, over all its element's atoms, and its marks are the means around their 10% and 90% points. Its count includes its share of the bonds, so a formally empty shell has one too.", "Energies are from the Fermi level, and states are counted down to −12 eV, or −17 for Sc 3d and Zr 4d. A shell may have gaps between its marks, so its centre is a mean and needn't be a level. Weight in a distant band can pull a mark far out, and the centre too.", "Densities of states are of both spins, and are converged to about 5%, except beside narrow peaks and in dips. Those at the Fermi level are averaged over about 0.1 eV, so beside a steep edge they take in its tail.", "The rest of the states lies in shells that aren't named, such as most elements' outer s, or in no orbital, as between the atoms. Most metals' empty p shells aren't projected on, so their neighbours' counts and shares take in part of that weight.", "The d shell of Sc is wide enough to take in part of the neighbours' states, so its weight in the filled states and at the Fermi level can be too high.", "The remaining notes are on the crystal's structure and ground state.", "r²SCAN can give a metal moments that are too large, or that the real one lacks, and can choose the wrong order."], "caution": "The crystal's structure or ground state is in some doubt; see the notes after the results.", "values": {"filled_shells": {"Sc 3d": {"electrons_per_atom": 1.9, "centre_eV": -2.03, "lower_mark_eV": -4.3, "upper_mark_eV": -0.2}, "Zr 4d": {"electrons_per_atom": 3.3, "centre_eV": -1.95, "lower_mark_eV": -4.3, "upper_mark_eV": -0.3}, "Cu 3d": {"electrons_per_atom": 9.6, "centre_eV": -3.38, "lower_mark_eV": -4.0, "upper_mark_eV": -2.6}}, "states_at_the_fermi_level_per_eV_per_atom": 0.71, "mean_states_per_eV_per_atom_in_ranges_from_the_fermi_level": {"−1.5 to 0 eV": 0.73, "−0.3 to 0 eV": 0.76, "0 to 0.3 eV": 0.72, "0 to 1.5 eV": 0.78}, "shares_at_the_fermi_level_percent": {"Zr 4d": 49, "Sc 3d": 21, "Cu 3d": 9, "the rest": 21}, "states_at_the_fermi_level_per_eV_per_atom_of_its_element": {"Sc 3d": 0.9, "Zr 4d": 1.04, "Cu 3d": 0.13}}, "structure": {"cell": {"a": 4.589, "b": 13.754, "c": 6.537}, "sites": [["Sc", "4i", 0, 0.332, 0], ["Zr", "2a", 0, 0, 0], ["Zr", "2d", 0, 0, 0.5], ["Zr", "4j", 0, 0.3361, 0.5], ["Cu", "4l", 0, 0.5, 0.2299], ["Cu", "8n", 0, 0.1689, 0.2441]], "relaxed_in": "r²SCAN", "starting_structure": "a calculated one from the Alexandria database"}, "ground_state": {"method": "r²SCAN", "program": "our DFT code", "energy_above_hull_meV_per_atom": 42, "magnetic_order": "ferromagnetic", "kind_of_order_is_decided_in_this_method": false}, "notes_on_the_results": {"notes": ["Within 1.5 eV of the Fermi level the density of states, per eV and atom and averaged over about 0.1 eV, is highest (1.11) at +0.50 eV. It stays above half of that from −1.33 to +0.83 eV. Within 1.5 eV of the Fermi level it is lowest (0.50) at the lower end of that range.", "The remaining notes are on the crystal's structure and ground state.", "The magnetic order is undecided, since the lowest states are too close to rank with confidence."]}, "run_times": {"this_property": ["Our DFT code, r²SCAN single point with density of states (12 atoms, 384 k-points, 2,250-point k-mesh for the density of states, spin-polarised): 3.2 min on 16 vCPUs (Intel Xeon)."]}}